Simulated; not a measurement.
{"formula": "Tl3Mg2PaS6", "space_group": "C2/m", "property": "refractive index and optical absorption", "method": {"name": "r²SCAN by independent particles, moved to HSE06's gap, without excitons, local fields, phonons or spin–orbit coupling", "program": "dft", "known_error": "In our tests on 54 crystals with direct gaps over 1.2 eV, it missed the refractive index measured below the gap by 3% on average, while Abbe numbers were about a quarter too high, and absorption near the edge was often only half the measured."}, "notes": ["If p, d or f levels of Tl and Pa form a band edge, spin–orbit coupling mixes them, which can brighten a weak or forbidden transition, though not one that parity forbids, and can shrink the spread between polarisations. r²SCAN misplaces the f levels of Pa, so the transitions from or to them are unreliable.", "The onsets share the error of HSE06's gap. In our three tests on gaps that end in an empty f level, HSE06 without spin–orbit coupling lay 0 to 1.1 eV above the measured optical gap.", "Coordinates of k are in the reciprocal axes of the conventional cell.", "The remaining notes are on the crystal's structure and ground state.", "Few compounds of Pa have been made, so a missing competing phase is likelier than usual.", "The gap in r²SCAN is typically 20 to 30% too narrow, by our tests.", "With spin–orbit coupling a gap in r²SCAN is usually too narrow, so it needn't be nearer the real one than the gap without."], "caution": "Some of these results are doubtful; see the notes after them.", "values": {"refractive_index_at_long_wavelengths": 2.63, "electronic_permittivity": 6.93, "refractive_index_at_589_nm": 2.85, "refractive_index_at_589_nm_by_polarisation": {"along b": 2.78, "along a": 2.79, "perpendicular to the ab plane": 2.98}, "birefringence_at_long_wavelengths": 0.151, "birefringence_at_589_nm": 0.192, "abbe_number": null, "onset_of_direct_absorption_at_1_per_μm_eV": 2.88, "onset_above_band_gap_eV": 0.79, "onset_of_direct_absorption_at_10_per_μm_eV": 3.23, "direct_absorption_at_589_nm_per_μm": 0, "efficiency_of_an_ideal_solar_cell_0.5_μm_thick_by_direct_absorption_percent": 4.9}, "structure": {"cell": {"a": 6.679, "b": 11.573, "c": 7.853, "beta": 106.41}, "sites": [["Tl", "2a", 0, 0, 0], ["Tl", "4g", 0, 0.332, 0], ["Mg", "4h", 0, 0.1666, 0.5], ["Pa", "2d", 0, 0.5, 0.5], ["S", "4i", 0.2317, 0, 0.6931], ["S", "8j", 0.2304, 0.3337, 0.6917]], "relaxed_in": "r²SCAN", "starting_structure": "a calculated one from the Alexandria database"}, "ground_state": {"method": "r²SCAN", "program": "dft", "energy_above_hull_meV_per_atom": 0, "magnetic_order": "none"}, "notes_on_the_results": {"notes": ["Every transition is moved up by 0.67 eV, which makes the least direct gap 2.50 eV, as in HSE06. The band gap in HSE06 is 2.08 eV, and without phonons nothing is absorbed between the two.", "The transition across r²SCAN's least direct gap, at the zone-boundary point k = (0, 0, 0.5), is forbidden or nearly so: its Kane energy 2|p|²/m is under 0.01 eV. The first transition at that point whose mean Kane energy is 1 eV or more lies 1.15 eV higher.", "Direct absorption that is under 1 per μm, but can still matter in a thick piece, begins at the least direct gap of 2.50 eV.", "Some polarisation reaches 1 per μm at 2.85 eV, and at 2.94 eV all of them do, a spread of 0.09 eV. The first polarisation lies nearly perpendicular to the ab plane and the last at 14° from a, 85° apart.", "Up to 9 eV, the mean ε₂, smoothed by 0.1 eV, has a peak of 12 at 5.8 eV.", "The mean index rises by 0.2146 from 656 to 486 nm, for an Abbe number of 8.6, which doesn't count, since the crystal absorbs at or near those wavelengths.", "Sunlight (AM1.5G) offers 12.8 mA/cm² above the band gap of 2.08 eV, of which a film 500 nm thick on a mirror, with no reflection at its front, absorbs 3.1 by direct transitions. With only the radiative loss of a perfect absorber with that gap, a film's efficiency would be 4.9%. With so indirect a gap a real film also absorbs with a phonon's help, as silicon does, and could be far more efficient.", "Spin–orbit coupling, which is left out, narrows the least direct gap by 0.15 eV, and may move the onsets by as much."]}, "run_times": {"this_property": ["HSE06 single point with band energies (12 atoms, 36 k-points, bands at 3 k-points): 95 s on 16 vCPUs (AMD EPYC).", "r²SCAN single point with independent-particle optics (12 atoms, 80 k-points, 120 bands, k·p interpolation between the k-points): 56 s on 4 vCPUs (AMD EPYC).", "r²SCAN single point with independent-particle optics (12 atoms, 80 k-points, 1 k-point for the optics, 34 empty bands): 27 s on 4 vCPUs (AMD EPYC).", "Together these used 31 vCPU-minutes."]}}